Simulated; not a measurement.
{"formula": "Al0.75Zr0.25B2", "space_group": "P6/mmm", "property": "random alloy", "of": {"alloy": "Al1-xZrxB2", "x": 0.25}, "method": {"name": "r²SCAN on a special quasirandom cell of 60 atoms, at 0 K and without the entropy of mixing", "program": "The DFT code, and icet 4.0 for the arrangement", "known_error": "We have no test on such alloys, and in our tests on eight alloys of two metals, the mixing energy missed the measured or fitted one by 17 meV per atom on average, and by 48 in Cu–Au."}, "notes": ["Neither end member was found to have moments, and the cell was calculated without spin.", "The distances are means over each shared site's 12 nearest atoms."], "values": {"mixing_energy_meV_per_atom": 69.5, "interaction_parameter_eV_per_shared_site": 1.112, "formation_energy_eV_per_atom": -0.23, "density_g_per_cm3": 3.96, "volume_Å3_per_atom": 9.04, "volume_above_vegards_law_percent": 1.6, "mean_nearest_neighbour_distances_Å": {"Al–B": 2.43, "Zr–B": 2.49}}, "structure": {"cell": {"a": 3.024, "c": 3.423}, "sites": [[{"Al": 0.75, "Zr": 0.25}, "1a", 0, 0, 0], ["B", "2d", "1/3", "2/3", 0.5]], "relaxed_in": "r²SCAN", "starting_structure": "one between the relaxed AlB2 and ZrB2, both begun in the structure of AlB2, which is a calculated one from the Materials Project"}, "ground_state": {"method": "r²SCAN", "program": "dft", "energy_above_hull_meV_per_atom": 83}, "notes_on_the_results": {"notes": ["Among measured and predicted phases the hull is of Al23B50 (P-1), ZrB2 (P6/mmm) and Al, and lies 13 meV per atom below the end members in this structure, from which the mixing energy is taken.", "The mixing energy takes the end members on the cell's own k-points, and would be 69.4 meV per atom with them on their usual meshes. In our tests on small cells of metals, the k-points left errors of up to 4 meV per atom in the mixing energy.", "The structure is the supercell's average, in AlB2's symmetry, and the atoms lie up to 0.16 Å from its sites. A learned potential took the relaxation's first steps, and DFT finished it.", "The formation energy is relative to fcc Al, ω-Zr (lower in r²SCAN than its usual form) and α-rhombohedral B."]}, "run_times": {"this_property": ["r²SCAN single point, 3 runs (3 atoms): from 3 s (1,584 k-points, spin-polarised, light settings) to 5 s (448 k-points, spin-polarised) on 4 vCPUs (Intel Xeon), summing to 12 s.", "r²SCAN relaxation, 2 runs (3 atoms): 5 s (1,764 k-points, 5 steps) and 16 s (9,680 k-points, 7 steps) on 4 vCPUs.", "r²SCAN single point with band energies (3 atoms, 2,028 k-points, bands at 580 k-points): 11 s on 4 vCPUs (AMD EPYC 7R43).", "The learned potential PET-MAD, first guess at the structure, which DFT may not use (3 atoms): 10 s on 4 vCPUs (Intel Xeon).", "r²SCAN single point, 7 runs (3 atoms): from 2 s (1,210 k-points, light settings) to 34 s (3,600 k-points) on 4 vCPUs (AMD EPYC), summing to 77 s.", "r²SCAN single point (60 atoms, 180 k-points): 58 s on 16 vCPUs (AMD EPYC).", "r²SCAN relaxation, 4 runs (3 atoms): from 3 s (648 k-points, 2 steps) to 8 s (8,379 k-points, 5 steps) on 4 vCPUs (AMD EPYC), summing to 21 s.", "r²SCAN relaxation (60 atoms, 80 k-points, 5 steps): 63 s on 16 vCPUs (AMD EPYC).", "r²SCAN single point with band energies (3 atoms, 1,584 k-points, bands at 500 k-points): 7 s on 4 vCPUs (AMD EPYC).", "The learned potential PET-MAD, relaxations of the shaken end members, with the choice of their supercell (60 atoms): 26 s on 4 vCPUs (Intel Xeon).", "icet and the learned potential PET-MAD, search for a special quasirandom structure, and its relaxation to start DFT from (60 atoms): 56 s on 4 vCPUs (AMD EPYC).", "Together these used 48 vCPU-minutes.", "Its runs, timed or not, include those on its pure end members."]}}